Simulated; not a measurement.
{"formula": "NbAs", "space_group": "P-6m2", "property": "phonon spectrum", "method": {"name": "harmonic phonons by finite displacements in r²SCAN", "program": "The DFT code for the forces and phonopy 4.13 for the interpolation, with our own scripts for the force constants and sums", "known_error": "In our tests on crystals that r²SCAN makes metals without moments, the entropy at 298 K was typically 2% from the measured one and at worst 13% too low (13 crystals), the highest optical frequency at Γ, without any longitudinal shift, typically 4% and at worst 14% (14), and the zone's boundary wasn't tested."}, "notes": ["The force constants are from frozen waves at 12 distinct wavevectors, on a superlattice that is at least 13 Å across.", "The electrons are smeared by 0.15 eV, which weakens any anomaly that comes from the Fermi surface.", "The sums over the modes are given whether or not the crystal survives to each temperature, and leave out anharmonicity, thermal expansion and the electrons' part.", "The k-points can move a metal's low modes far: in our tests a denser mesh raised one by half in one metal, and made a large imaginary one real in another.", "An instability that the Fermi surface causes between the calculated wavevectors could be missed, as could a weak one to a uniform strain.", "The Debye temperature is that of a Debye spectrum with the same mean frequency, and can lie far from the usual one, which rests on the sound waves.", "The dispersion's lines are in the reciprocal axes of the conventional cell, and run from Γ up to the wave that doubles the primitive cell. A point with * is interpolated, which is least sure for the lowest branches, and can make a real mode imaginary."], "values": {"has_imaginary_modes": false, "highest_frequency_cm-1": 286, "optical_frequencies_at_gamma_cm-1": [246, 265, 265], "frequencies_at_zone_boundary_cm-1": {"M": [108, 189, 216, 245, 245, 247], "L": [141, 155, 206, 217, 274, 284], "A": [180, 180, 201, 201, 245, 247]}, "dispersion_cm-1": {"(ζ, 0, 0)": {"ζ = 0": [0, 0, 0, 246, 265, 265], "ζ = 1/8*": [41, 64, 77, 249, 264, 265], "ζ = 1/4": [76, 122, 145, 254, 260, 261], "ζ = 3/8*": [100, 168, 195, 251, 252, 253], "ζ = 1/2": [108, 189, 216, 245, 245, 247]}, "(ζ, ζ, 0)": {"ζ = 0": [0, 0, 0, 246, 265, 265], "ζ = 1/6*": [96, 139, 157, 254, 256, 261], "ζ = 1/4": [128, 189, 198, 240, 245, 257], "ζ = 1/3*": [140, 211, 216, 229, 230, 257], "ζ = 1/2": [108, 189, 216, 245, 245, 247]}, "(0, 0, ζ)": {"ζ = 0": [0, 0, 0, 246, 265, 265], "ζ = 1/8*": [56, 56, 82, 259, 260, 260], "ζ = 1/4": [108, 108, 151, 245, 245, 276], "ζ = 3/8*": [152, 152, 204, 223, 223, 274], "ζ = 1/2": [180, 180, 201, 201, 245, 247]}}, "density_of_states": {"bin_width_cm-1": 20, "percent_of_modes": [0, 0, 0, 1, 2, 4, 9, 10, 8, 8, 9, 10, 18, 15, 5]}, "mean_frequency_cm-1": 205, "mean_frequency_by_element_cm-1": {"Nb": 203, "As": 207}, "debye_temperature_of_the_mean_frequency_K": 393, "widest_gap_cm-1": 0, "zero_point_energy_meV_per_atom": 38.1, "vibrational_free_energy_meV_per_atom": {"50 K": 38, "100 K": 36, "200 K": 22, "298 K": -1, "600 K": -116, "1000 K": -327}, "vibrational_entropy_J_per_K_mol_atoms": {"50 K": 1.3, "100 K": 6.8, "200 K": 18.8, "298 K": 27.5, "600 K": 44.2, "1000 K": 56.7}, "isochoric_heat_capacity_J_per_K_mol_atoms": {"50 K": 3.8, "100 K": 12.9, "200 K": 20.7, "298 K": 22.9, "600 K": 24.4, "1000 K": 24.7}, "isochoric_specific_heat_at_298_K_J_per_g_K": 0.273, "mean_on_site_force_constant_N_per_m": {"Nb": 244, "As": 203}, "rms_displacement_along_one_axis_at_298_K_Å": {"Nb": 0.055, "As": 0.06}, "rms_displacement_along_one_axis_at_0_K_Å": {"Nb": 0.032, "As": 0.035}, "rms_displacement_by_axis_at_298_K_Å": {"Nb": {"c": 0.05, "perpendicular to c": 0.057}, "As": {"c": 0.057, "perpendicular to c": 0.061}}}, "measured": ["Measured on NbAs (Weyl semimetal phase, I41md): Debye temperature 450 K (single crystal, calorimetric, thermal relaxation calorimetry).", "Measured on NbAs (Weyl semimetal phase, I41md): heat capacity 46.08 J/(mol K) (single crystal, 300 K, thermal relaxation calorimetry).", "Measured on NbAs (Weyl semimetal phase, I41md): heat capacity 23.04 J/(K·mol of atoms) (single crystal, 300 K, thermal relaxation calorimetry).", "Measured on NbAs (I41md): highest zone-centre phonon 268 cm⁻¹ (at room temperature, by Raman spectroscopy, on a single crystal).", "Measured on NbAs (body-centred tetragonal, non-centrosymmetric (C4v), I41md): highest zone-centre phonon 275 cm⁻¹ (single crystal, 300 K, Raman spectroscopy)."], "structure": {"cell": {"a": 3.427, "c": 3.461}, "sites": [["Nb", "1a", 0, 0, 0], ["As", "1d", "1/3", "2/3", 0.5]], "relaxed_in": "r²SCAN", "starting_structure": "a calculated one from the Alexandria database"}, "ground_state": {"method": "r²SCAN", "program": "dft", "energy_above_hull_meV_per_atom": 6, "magnetic_order": "none"}, "notes_on_the_results": {"notes": ["The zone's boundary is listed only where a wave doubles the cell. The softest mode there has 56% of its kinetic energy on Nb and 44% on As, and moves the atoms mostly perpendicular to c.", "The spectrum has no gap wider than 6 cm⁻¹.", "The remaining notes are on the crystal's structure and ground state.", "The crystal lies 6 meV per atom above another structure of this formula, a measured one (COD 1537320) in space group I4_1md."]}, "run_times": {"this_property": ["r²SCAN single point (2 atoms, 20×20×20 k-mesh): 14 s on 4 vCPUs (AMD EPYC).", "r²SCAN single point, 27 runs: from 19 s (2 atoms, 20×20×20 k-mesh) to 84 s (8 atoms, 2,000 k-points) on 16 vCPUs (AMD EPYC), summing to 23 min.", "phonopy, phonon spectrum and thermal properties from given force constants (2 atoms): 2 s on 4 vCPUs (AMD EPYC).", "phonopy, phonon density of states from given force constants (2 atoms): 2 s on 4 vCPUs (AMD EPYC).", "phonopy, phonon dispersion from given force constants (2 atoms): 2 s on 4 vCPUs (AMD EPYC).", "Together these used 6.0 vCPU-hours."]}}